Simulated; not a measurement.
{"formula": "Na2ZrSe3", "space_group": "C2/m", "property": "Seebeck coefficient against doping and temperature", "of": {"carriers": "electrons"}, "method": {"name": "Boltzmann equation at a constant relaxation time, on HSE06's bands with spin–orbit coupling, as our own script fitted them to its levels and r²SCAN's", "program": "The DFT code and BoltzTraP2 26.3.1", "known_error": "In our only tests with gaps over 1 eV in r²SCAN, on three oxides and TiCoSb, whose gaps reach 2.2 eV, it fell short of all 14 measured coefficients, typically by a third."}, "notes": ["BoltzTraP2 interpolated the bands from 260 k-points that symmetry leaves distinct, and misses further points near the edges by about 2 meV.", "Each mass is that of one parabolic band with as many electrons and the same conductivity or Seebeck coefficient.", "The values without an axis are for grains of all orientations side by side. In so low a symmetry the axes are the conductivity's principal ones, which are found anew at each doping and temperature.", "While one sign of carrier conducts, the coefficient depends on how the relaxation time changes with energy, and not on its length. The second set of values has scattering in proportion to the density of states, which in doped crystals missed measurements by more, nearly always falling short, and sometimes had the wrong sign.", "The highest power factor is sought among the dopings of 10¹⁷ to 10²¹ per cm³ that give the coefficient the carriers' own sign, and leave the Fermi level within 0.5 eV of the gap.", "Doping only moves the Fermi level in the static crystal's bands, which is crude at 10²¹ per cm³. Phonon drag and polarons are left out, and whether the crystal can be so doped or so heated isn't calculated.", "The remaining notes are on the crystal's structure and ground state.", "The gap in r²SCAN is typically 20 to 30% too narrow, by our tests."], "values": {"net_doping_per_cm3": [1e+18, 1e+19, 1e+20, 1e+21], "seebeck_coefficient_microvolt_per_K": {"300 K": [-489, -300, -168, -67], "600 K": [-657, -461, -276, -123], "900 K": [-729, -531, -336, -157]}, "seebeck_coefficient_with_scattering_by_density_of_states_microvolt_per_K": {"300 K": [-391, -199, -39, 2], "600 K": [-518, -322, -138, -23], "900 K": [-603, -405, -213, -59]}, "seebeck_coefficient_by_axis_microvolt_per_K": {"best conducting": {"300 K": [-489, -300, -171, -61], "600 K": [-658, -461, -277, -120], "900 K": [-731, -533, -338, -158]}, "second": {"300 K": [-471, -280, -144, -85], "600 K": [-650, -454, -274, -140], "900 K": [-736, -538, -345, -172]}, "third": {"300 K": [-524, -337, -195, -59], "600 K": [-666, -469, -277, -104], "900 K": [-716, -518, -322, -135]}}, "conductivity_over_relaxation_time_1e18_per_ohm_m_s": {"300 K": [0.04, 0.39, 3.5, 23], "600 K": [0.028, 0.28, 2.6, 19], "900 K": [0.02, 0.2, 1.9, 16]}, "conductivity_over_relaxation_time_by_axis_1e18_per_ohm_m_s": {"best conducting": {"300 K": [0.053, 0.53, 4.7, 33], "600 K": [0.037, 0.37, 3.5, 27], "900 K": [0.027, 0.27, 2.6, 21]}, "second": {"300 K": [0.044, 0.42, 3.3, 19], "600 K": [0.026, 0.26, 2.4, 18], "900 K": [0.019, 0.19, 1.8, 15]}, "third": {"300 K": [0.023, 0.23, 2.4, 18], "600 K": [0.02, 0.2, 1.9, 14], "900 K": [0.014, 0.14, 1.4, 10]}}, "fermi_level_above_the_conduction_band_bottom_eV": {"300 K": [-0.07, -0.01, 0.07, 0.19], "600 K": [-0.24, -0.12, 0.01, 0.17], "900 K": [-0.44, -0.26, -0.08, 0.12]}, "conductivity_mass_in_electron_masses": {"300 K": [0.71, 0.72, 0.81, 1.2], "600 K": [1.0, 1.0, 1.1, 1.5], "900 K": [1.4, 1.4, 1.5, 1.8]}, "seebeck_mass_in_electron_masses": {"300 K": [0.97, 1.0, 1.6, 2.3], "600 K": [1.8, 1.8, 1.9, 2.3], "900 K": [2.1, 2.1, 2.1, 2.2]}, "highest_power_factor_over_relaxation_time_1e10_W_per_m_K2_s": {"300 K": 14, "600 K": 31, "900 K": 39}, "doping_at_that_power_factor_per_cm3": {"300 K": 4e+20, "600 K": 6e+20, "900 K": 8e+20}, "seebeck_coefficient_at_that_power_factor_microvolt_per_K": {"300 K": -114, "600 K": -153, "900 K": -174}, "gap_of_these_bands_eV": 1.99}, "structure": {"cell": {"a": 6.955, "b": 12.061, "c": 7.247, "beta": 108.88}, "sites": [["Na", "2a", 0, 0, 0], ["Na", "2d", 0, 0.5, 0.5], ["Na", "4g", 0, 0.3425, 0], ["Zr", "4h", 0, 0.1686, 0.5], ["Se", "4i", 0.2157, 0, 0.7238], ["Se", "8j", 0.244, 0.1801, 0.2747]], "relaxed_in": "r²SCAN", "starting_structure": "a measured one from the Crystallography Open Database"}, "ground_state": {"method": "r²SCAN", "program": "dft", "energy_above_hull_meV_per_atom": 0, "magnetic_order": "none"}, "notes_on_the_results": {"notes": ["The bands are r²SCAN's, corrected by a fit to HSE06's own levels at 38 k-points. Near the edges the fit misses a point that is left out of it by about 1 meV, on average.", "The bands have a gap of 1.99 eV, against a gap of 1.58 eV in r²SCAN with spin–orbit coupling.", "Within 0.3 eV of their bottom, the conduction bands have minima at the zone-boundary point k = (0, 1, 0) (one valley), at a point near k = (0.53, 0, −0.33) (2 valleys, 0.10 eV higher), at a point near k = (0.25, 0.83, 0.2) (2 valleys, 0.20 eV higher), at a point near k = (0.08, 1, 0.15) (2 valleys, 0.28 eV higher) and further off at other points. Here k is in the reciprocal axes of the conventional cell. Valleys with a barrier of under 15 meV between them count as one."]}, "run_times": {"this_property": ["r²SCAN+SOC single point with band energies, 7 runs (12 atoms, 36 k-points): from 14 s (bands at 8 k-points) to 36 s (bands at 65 k-points) on 16 vCPUs (AMD EPYC), summing to 2.9 min.", "Gaussian-process model of a hybrid's correction to the bands, 3 runs: 1 to 2 s each on 4 vCPUs (AMD EPYC), summing to 5 s.", "HSE06+SOC single point with band energies, 3 runs (12 atoms, 18 k-points, light settings): from 63 s (bands at 9 k-points) to 67 s (bands at 12 k-points) on 32 vCPUs (AMD EPYC), summing to 3.2 min.", "BoltzTraP2, band interpolation and Boltzmann transport (12 atoms, 10 bands, 260 irreducible k-points): 6 s on 4 vCPUs (AMD EPYC).", "BoltzTraP2, band interpolation and search for valleys (12 atoms, 10 bands, 260 irreducible k-points): 3 s on 4 vCPUs (AMD EPYC).", "Together these used 2.5 vCPU-hours."]}}